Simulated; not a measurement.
{"formula": "ScMg2Ga", "space_group": "P4/mmm", "property": "electric field gradients and quadrupole couplings", "method": {"name": "r²SCAN", "program": "dft", "known_error": "In our tests on 74 crystals, 83 quadrupole couplings of various elements lay typically 10% from the measured ones, and within 25% four times in five, though small ones can be far off."}, "notes": ["The gradients are for atoms at rest. Vzz is the tensor's principal value of largest size. A coupling is the size of eQVzz/h, for the isotope's tabulated quadrupole moment Q (Stone, IAEA, INDC(NDS)-0833, 2021)."], "caution": "Some of these results are doubtful; see the notes after them.", "values": {"sites": {"Sc": {"Vzz_1e21_V_per_m2": 1.48, "asymmetry": 0.0, "isotope": "45Sc", "quadrupole_coupling_size_MHz": 7.85, "highest_NQR_line_MHz": 1.68}, "Mg": {"Vzz_1e21_V_per_m2": 0.95, "asymmetry": 0.49, "isotope": "25Mg", "quadrupole_coupling_size_MHz": 4.58, "highest_NQR_line_MHz": 1.32}, "Ga": {"Vzz_1e21_V_per_m2": 5.67, "asymmetry": 0.0, "Vzz_axis": "along c", "isotope": "69Ga", "quadrupole_coupling_size_MHz": 23.4, "highest_NQR_line_MHz": 11.7}}}, "structure": {"cell": {"a": 4.19, "c": 4.531}, "sites": [["Sc", "1a", 0, 0, 0], ["Mg", "2e", 0, 0.5, 0.5], ["Ga", "1c", 0.5, 0.5, 0]], "relaxed_in": "r²SCAN", "starting_structure": "a calculated one from the Alexandria database"}, "ground_state": {"method": "r²SCAN", "program": "dft", "energy_above_hull_meV_per_atom": 63, "magnetic_order": "none"}, "notes_on_the_results": {"notes": ["By Löwdin's projections, Ga's p orbital along the axis of Vzz holds 1.10 electrons, and the two across it 1.11 each on average. These counts move charge from anions to cations, so they compare only between sites with like neighbours, and to about 0.03 electron. In our tests an imbalance of under 0.2 electron followed the gradient poorly.", "At Sc and Mg, a coarser mesh of k-points may change the gradient by up to a quarter, or by 0.04 × 10²¹ V/m² where it is small."]}, "run_times": {"this_property": ["r²SCAN single point with electric field gradients (4 atoms, 12,274 k-points): 12 s on 16 vCPUs (AMD EPYC).", "r²SCAN single point with electric field gradients (4 atoms, 4,800 k-points): 15 s on 4 vCPUs (AMD EPYC).", "r²SCAN single point (4 atoms, 2,560 k-points): 18 s on 4 vCPUs (AMD EPYC).", "Together these used 5.4 vCPU-minutes."]}}